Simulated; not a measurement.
{"series": "added X (19.8 per nm², or 5/4 for each (1×1) cell of the unreconstructed face), on bare diamond(100), with symmetric dimers (2×1)", "what_changes": "the halogen X", "about": "These values are gathered from the members' own records, and the series may have further members that aren't given here. A pair of members is compared in the methods that have both. The methods disagree on it if two put it in opposite orders, each by more than any stated margin, and it's otherwise too close to tell if one is within that margin. Signs are counted likewise. A percentage is null where the mean size is within the margin. Agreement between methods doesn't show that they're right.", "quantities": [{"quantity": "the mean energy of 1/2 X₂(g) → X(surface), in eV", "methods_and_checks": ["r²SCAN+rVV10, on the lowest structures that a search on learned potentials and DFT's relaxations found. A mean or a change counts from the starting surface. RPBE, rev-vdW-DF2 and HSE06 are single points on the r²SCAN+rVV10 structures and lattice, and of those only rev-vdW-DF2 has dispersion. The cell keeps the untreated lattice, so a modified layer can be strained. Energies have no zero-point, thermal or spin–orbit terms, and none is a barrier. Against measurements, r²SCAN+rVV10 overbound atoms on metals by a mean 12% of their bonds (28% for halogens), where RPBE erred by 5%, and its shifts of levels were off by 38%. Both missed our marks. No binding energy was checked on a semiconductor."], "members": [{"member": "F", "note": "Back bonds broken in the cell: 6. Added atoms that lie beneath a neighbour: 0. Atoms other than H, N, O, S and halogens that lie over 1.2 Å from the starting places that they best match: 2 C (up to 3.2 Å; 2 lifted by over 1.5 Å, and at most 1.9). New bonds among the surface's own atoms: 2 C–C. Its own record lists a doubt.", "r²SCAN+rVV10": -3.18, "RPBE": -2.6, "rev-vdW-DF2": -2.94, "HSE06": -3.02}, {"member": "Cl", "note": "Back bonds broken in the cell: 32. Added atoms that lie beneath a neighbour: 2. Atoms other than H, N, O, S and halogens that lie over 1.2 Å from the starting places that they best match: 30 C (up to 3.7 Å; 16 lifted by over 1.5 Å, and at most 3.5). With so many moved, another matching of the atoms could give far fewer broken and new bonds. New bonds among the surface's own atoms: 16 C–C.", "r²SCAN+rVV10": -0.79, "RPBE": -0.24, "rev-vdW-DF2": -0.67, "HSE06": -0.45}], "agreement": {"margin": 0.03, "all methods": {"on_each_member's_sign": {"agree": 2, "disagree": 0}, "on_each_pair's_order": {"agree": 1, "disagree": 0}}, "RPBE against r²SCAN+rVV10": {"on_each_member's_sign": {"agree": 2, "disagree": 0}, "on_each_pair's_order": {"agree": 1, "disagree": 0}, "mean_difference": 0.565, "mean_absolute_difference_as_percent_of_the_mean_size": 28.5, "mean_absolute_difference_in_changes_between_members_as_percent_of_their_mean_size": 1.3}, "rev-vdW-DF2 against r²SCAN+rVV10": {"on_each_member's_sign": {"agree": 2, "disagree": 0}, "on_each_pair's_order": {"agree": 1, "disagree": 0}, "mean_difference": 0.18, "mean_absolute_difference_as_percent_of_the_mean_size": 9.1, "mean_absolute_difference_in_changes_between_members_as_percent_of_their_mean_size": 5.0}, "HSE06 against r²SCAN+rVV10": {"on_each_member's_sign": {"agree": 2, "disagree": 0}, "on_each_pair's_order": {"agree": 1, "disagree": 0}, "mean_difference": 0.25, "mean_absolute_difference_as_percent_of_the_mean_size": 12.6, "mean_absolute_difference_in_changes_between_members_as_percent_of_their_mean_size": 7.5}}}, {"quantity": "the rise of the vacuum level over the slab's inside, in eV", "methods_and_checks": ["r²SCAN+rVV10, on the lowest structures that a search on learned potentials and DFT's relaxations found. A mean or a change counts from the starting surface. RPBE, rev-vdW-DF2 and HSE06 are single points on the r²SCAN+rVV10 structures and lattice, and of those only rev-vdW-DF2 has dispersion. The cell keeps the untreated lattice, so a modified layer can be strained. Energies have no zero-point, thermal or spin–orbit terms, and none is a barrier. Against measurements, r²SCAN+rVV10 overbound atoms on metals by a mean 12% of their bonds (28% for halogens), where RPBE erred by 5%, and its shifts of levels were off by 38%. Both missed our marks. No binding energy was checked on a semiconductor. A rebuilt layer's shift of levels depends on the structure that its search ended in, which all the methods share. In 76 such layers a second search moved it by a mean 22% (0.24 eV) in r²SCAN+rVV10, and by up to 2 eV, with a change of sign. It moved 78 plain overlayers' shifts by a mean 4%, and seven of those by 0.05 to 0.5 eV."], "members": [{"member": "F", "note": "Its own record lists a doubt.", "r²SCAN+rVV10": 1.46, "RPBE": 1.33, "rev-vdW-DF2": 1.35, "HSE06": 1.63}, {"member": "Cl", "r²SCAN+rVV10": 0.25, "RPBE": 0.13, "rev-vdW-DF2": -0.01, "HSE06": 0.27}], "agreement": {"margin": 0.03, "all methods": {"on_each_member's_sign": {"agree": 1, "disagree": 0, "too_close_to_tell": 1}, "on_each_pair's_order": {"agree": 1, "disagree": 0}}, "RPBE against r²SCAN+rVV10": {"on_each_member's_sign": {"agree": 2, "disagree": 0}, "on_each_pair's_order": {"agree": 1, "disagree": 0}, "mean_difference": -0.125, "mean_absolute_difference_as_percent_of_the_mean_size": 14.6, "mean_absolute_difference_in_changes_between_members_as_percent_of_their_mean_size": 0.8}, "rev-vdW-DF2 against r²SCAN+rVV10": {"on_each_member's_sign": {"agree": 1, "disagree": 0, "too_close_to_tell": 1}, "on_each_pair's_order": {"agree": 1, "disagree": 0}, "mean_difference": -0.185, "mean_absolute_difference_as_percent_of_the_mean_size": 21.6, "mean_absolute_difference_in_changes_between_members_as_percent_of_their_mean_size": 12.4}, "HSE06 against r²SCAN+rVV10": {"on_each_member's_sign": {"agree": 2, "disagree": 0}, "on_each_pair's_order": {"agree": 1, "disagree": 0}, "mean_difference": 0.095, "mean_absolute_difference_as_percent_of_the_mean_size": 11.1, "mean_absolute_difference_in_changes_between_members_as_percent_of_their_mean_size": 12.4}}}, {"quantity": "the energy to take off CX₂(g), in eV", "methods_and_checks": ["r²SCAN+rVV10. Each value is one local removal from the lowest structure that a search found, with ligands from within 5 Å. What stays behind was only relaxed, so a value is an upper bound, and can jump by several eV between members with the atom that was within reach and how well its hole heals. All the methods share those structures, so their agreement doesn't make such a jump a trend in etching. None has been checked against a measurement. RPBE, rev-vdW-DF2 and HSE06 are single points on the r²SCAN+rVV10 structures and lattice, and of those only rev-vdW-DF2 has dispersion. The cell keeps the untreated lattice, so a modified layer can be strained. Energies have no zero-point, thermal or spin–orbit terms, and none is a barrier."], "members": [{"member": "F", "note": "Bonds cut: 1 C–C and 1 C–F. It had 2 of its 2 ligands already. Its own record lists a doubt.", "r²SCAN+rVV10": 1.36, "RPBE": 0.03, "rev-vdW-DF2": 1.01, "HSE06": 0.84}, {"member": "Cl", "note": "Bonds cut: 2 C–C. It had 2 of its 2 ligands already.", "r²SCAN+rVV10": 4.58, "RPBE": 2.4, "rev-vdW-DF2": 4.66, "HSE06": 3.95}], "agreement": {"margin": 0.03, "all methods": {"on_each_member's_sign": {"agree": 1, "disagree": 0, "too_close_to_tell": 1}, "on_each_pair's_order": {"agree": 1, "disagree": 0}}, "RPBE against r²SCAN+rVV10": {"on_each_member's_sign": {"agree": 1, "disagree": 0, "too_close_to_tell": 1}, "on_each_pair's_order": {"agree": 1, "disagree": 0}, "mean_difference": -1.76, "mean_absolute_difference_as_percent_of_the_mean_size": 59.1, "mean_absolute_difference_in_changes_between_members_as_percent_of_their_mean_size": 26.4}, "rev-vdW-DF2 against r²SCAN+rVV10": {"on_each_member's_sign": {"agree": 2, "disagree": 0}, "on_each_pair's_order": {"agree": 1, "disagree": 0}, "mean_difference": -0.135, "mean_absolute_difference_as_percent_of_the_mean_size": 7.2, "mean_absolute_difference_in_changes_between_members_as_percent_of_their_mean_size": 13.4}, "HSE06 against r²SCAN+rVV10": {"on_each_member's_sign": {"agree": 2, "disagree": 0}, "on_each_pair's_order": {"agree": 1, "disagree": 0}, "mean_difference": -0.575, "mean_absolute_difference_as_percent_of_the_mean_size": 19.4, "mean_absolute_difference_in_changes_between_members_as_percent_of_their_mean_size": 3.4}}}, {"quantity": "the energy to take off CX₄(g), in eV", "methods_and_checks": ["r²SCAN+rVV10. Each value is one local removal from the lowest structure that a search found, with ligands from within 5 Å. What stays behind was only relaxed, so a value is an upper bound, and can jump by several eV between members with the atom that was within reach and how well its hole heals. All the methods share those structures, so their agreement doesn't make such a jump a trend in etching. None has been checked against a measurement. RPBE, rev-vdW-DF2 and HSE06 are single points on the r²SCAN+rVV10 structures and lattice, and of those only rev-vdW-DF2 has dispersion. The cell keeps the untreated lattice, so a modified layer can be strained. Energies have no zero-point, thermal or spin–orbit terms, and none is a barrier."], "members": [{"member": "F", "note": "Bonds cut: 1 C–C and 1 C–F. It had 3 of its 4 ligands, and took 1 from other atoms. Its own record lists a doubt.", "r²SCAN+rVV10": -0.61, "RPBE": -2.26, "rev-vdW-DF2": -0.82, "HSE06": -1.39}, {"member": "Cl", "note": "Bonds cut: 2 C–C and 4 C–Cl. It had 2 of its 4 ligands, but by the net change it left 1 of those behind, and took 3 from other atoms.", "r²SCAN+rVV10": 1.72, "RPBE": -1.76, "rev-vdW-DF2": 1.83, "HSE06": 0.41}], "agreement": {"margin": 0.03, "all methods": {"on_each_member's_sign": {"agree": 1, "disagree": 1}, "on_each_pair's_order": {"agree": 1, "disagree": 0}}, "RPBE against r²SCAN+rVV10": {"on_each_member's_sign": {"agree": 1, "disagree": 1}, "on_each_pair's_order": {"agree": 1, "disagree": 0}, "mean_difference": -2.56, "mean_absolute_difference_as_percent_of_the_mean_size": 220.2, "mean_absolute_difference_in_changes_between_members_as_percent_of_their_mean_size": 78.5}, "rev-vdW-DF2 against r²SCAN+rVV10": {"on_each_member's_sign": {"agree": 2, "disagree": 0}, "on_each_pair's_order": {"agree": 1, "disagree": 0}, "mean_difference": -0.05, "mean_absolute_difference_as_percent_of_the_mean_size": 13.7, "mean_absolute_difference_in_changes_between_members_as_percent_of_their_mean_size": 13.7}, "HSE06 against r²SCAN+rVV10": {"on_each_member's_sign": {"agree": 2, "disagree": 0}, "on_each_pair's_order": {"agree": 1, "disagree": 0}, "mean_difference": -1.04, "mean_absolute_difference_as_percent_of_the_mean_size": 89.7, "mean_absolute_difference_in_changes_between_members_as_percent_of_their_mean_size": 22.7}}}]}